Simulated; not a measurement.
{"formula": "Sr(N3)Br", "space_group": "P2_1/m", "property": "effective masses", "method": {"name": "r²SCAN without spin–orbit coupling or phonons, as the bare bands' conductivity masses, averaged over each edge's carriers at 300 K", "program": "The DFT code and BoltzTraP2 26.3.1", "known_error": "In our tests against HSE06 with spin–orbit coupling, r²SCAN's mean masses were 8% off for the electrons of 12 semiconductors and 13% off for the holes of nine, which were mostly too light."}, "notes": ["A carrier's mass is the harmonic mean over directions.", "The distance to the next band is the least at one k-point, among the states within 0.1 eV of the edge.", "Coordinates of k are in the reciprocal axes of the conventional cell.", "The remaining notes are on the crystal's structure and ground state.", "r²SCAN makes azides too stable beside N₂. So an azide can seem stable though the real one would release energy by giving off N₂.", "The gap in r²SCAN is typically 20 to 30% too narrow, by our tests."], "structure": {"cell": {"a": 5.516, "b": 4.333, "c": 7.783, "beta": 100.91}, "sites": [["Sr", "2e", 0.1798, 0.25, 0.2507], ["N", "2e", 0.1368, 0.25, 0.8863], ["N", "2e", 0.3464, 0.25, 0.8719], ["N", "2e", 0.553, 0.25, 0.8587], ["Br", "2e", 0.7363, 0.25, 0.4456]], "relaxed_in": "r²SCAN", "starting_structure": "a calculated one, made by putting other elements into a structure from the Materials Project or the Crystallography Open Database and relaxing it with the learned potential PET-OMat"}, "values": {"electron_mass_mₑ": 1.2, "electron_masses_by_direction_mₑ": {"at 5° from a": 0.75, "along b": 1.3, "at 5° from the normal to the ab plane": 2.0}, "electron_density_of_states_mass_mₑ": 1.2, "effective_density_of_conduction_states_at_300_K_per_cm3": 3.4e+19, "conduction_bottom_at": "zone-boundary point k = (0, 0, 0.5)", "distance_to_the_next_conduction_band_eV": 0.09, "hole_mass_mₑ": 1.9, "hole_masses_by_direction_mₑ": {"along a": 1.1, "along b": 1.5, "normal to the ab plane": 30}, "hole_density_of_states_mass_mₑ": 5.9, "effective_density_of_valence_states_at_300_K_per_cm3": 3.6e+20, "valence_top_at": "Γ", "distance_to_the_next_valence_band_eV": 0.0}, "ground_state": {"method": "r²SCAN", "program": "dft", "energy_above_hull_meV_per_atom": 43, "magnetic_order": "none"}, "run_times": {"this_property": ["r²SCAN single point with band energies (10 atoms, 60 k-points, bands at 86 k-points): 9 s on 4 vCPUs (Intel Xeon).", "r²SCAN single point with band energies, 4 runs (10 atoms, 60 k-points): from 9 s (bands at 284 k-points) to 13 s (bands at 320 k-points) on 16 vCPUs (Intel Xeon), summing to 43 s.", "BoltzTraP2, band interpolation and Boltzmann transport (10 atoms, 7 bands, 613 irreducible k-points): 12 s on 4 vCPUs (AMD EPYC).", "Together these used 13 vCPU-minutes."]}}